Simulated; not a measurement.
{"formula": "PbCuSF", "space_group": "P4/nmm", "property": "refractive index and optical absorption", "method": {"name": "r²SCAN by independent particles, moved to HSE06's gap, without excitons, local fields, phonons or spin–orbit coupling", "program": "dft", "known_error": "In our tests on 54 crystals with direct gaps over 1.2 eV, it missed the refractive index measured below the gap by 3% on average, while Abbe numbers were about a quarter too high, and absorption near the edge was often only half the measured."}, "notes": ["If p, d or f levels of Pb form a band edge, spin–orbit coupling mixes them, which can brighten a weak or forbidden transition, though not one that parity forbids, and can shrink the spread between polarisations.", "The onsets share the error of HSE06's gap. In our tests on ten halides of Tl or Pb, HSE06 without spin–orbit coupling missed the measured gap by 0.3 eV on average, either way.", "In our tests on five halides of Tl or Pb, HSE06's gap with the coupling was 0.4 to 1.0 eV narrower than the measured one.", "The remaining notes are on the crystal's structure and ground state.", "r²SCAN puts Cu's and Ag's filled d levels too high, so such a compound's gap is typically 0.6 to 1.1 eV too narrow, and can close.", "With spin–orbit coupling a gap in r²SCAN is usually too narrow, so it needn't be nearer the real one than the gap without."], "caution": "Some of these results are doubtful; see the notes after them.", "values": {"refractive_index_at_long_wavelengths": 2.79, "electronic_permittivity": 7.76, "refractive_index_at_589_nm": 3.2, "refractive_index_at_589_nm_by_polarisation": {"across c": 3.38, "along c": 2.8}, "birefringence_at_long_wavelengths": 0.296, "birefringence_at_589_nm": 0.583, "abbe_number": null, "onset_of_direct_absorption_at_1_per_μm_eV": 2.3, "onset_above_band_gap_eV": 0.4, "onset_of_direct_absorption_at_10_per_μm_eV": 2.5, "direct_absorption_at_589_nm_per_μm": 0, "efficiency_of_an_ideal_solar_cell_0.5_μm_thick_by_direct_absorption_percent": 13.2}, "structure": {"origin_choice": 2, "cell": {"a": 3.937, "c": 8.819}, "sites": [["Pb", "2c", 0.25, 0.25, 0.3232], ["Cu", "2a", 0.75, 0.25, 0], ["S", "2c", 0.25, 0.25, 0.8431], ["F", "2b", 0.75, 0.25, 0.5]], "relaxed_in": "r²SCAN", "starting_structure": "a calculated one, made by putting other elements into a structure from the Materials Project or the Crystallography Open Database and relaxing it with the learned potential PET-OMat"}, "ground_state": {"method": "r²SCAN", "program": "dft", "energy_above_hull_meV_per_atom": 13, "magnetic_order": "none"}, "notes_on_the_results": {"notes": ["Every transition is moved up by 0.65 eV, which makes the least direct gap 2.14 eV, as in HSE06. The band gap in HSE06 is 1.90 eV, and without phonons nothing is absorbed between the two.", "The transition across r²SCAN's least direct gap, at Z, is forbidden or nearly so: its Kane energy 2|p|²/m is under 0.01 eV. The first transition at that point whose mean Kane energy is 1 eV or more lies 1.33 eV higher.", "Some polarisation reaches 1 per μm at 2.28 eV, and at 2.48 eV all of them do, a spread of 0.20 eV. By axis, it is first reached at 2.28 eV across c and 2.48 eV along c.", "Up to 9 eV, the mean ε₂, smoothed by 0.1 eV, has peaks of 6.1 at 2.7 eV, 7.7 at 3.4 eV, 10 at 4.9 eV and 9.6 at 7.1 eV.", "The mean index rises by 0.8097 from 656 to 486 nm, for an Abbe number of 2.7, which doesn't count, since the crystal absorbs at or near those wavelengths.", "Sunlight (AM1.5G) offers 16.9 mA/cm² above the band gap of 1.90 eV, of which a film 500 nm thick on a mirror, with no reflection at its front, absorbs 9.1 by direct transitions. With only the radiative loss of a perfect absorber with that gap, a film's efficiency would be 13.2%.", "Spin–orbit coupling, which is left out, narrows the least direct gap by 0.20 eV, and may move the onsets by as much. The absorption at 589 nm could then be much stronger."]}, "run_times": {"this_property": ["HSE06 single point with band energies (8 atoms, 147 k-points, bands at 8 k-points): 38 s on 16 vCPUs (Intel Xeon).", "r²SCAN single point with independent-particle optics (8 atoms, 128 k-points, 75 bands, k·p interpolation between the k-points): 49 s on 4 vCPUs (Intel Xeon).", "r²SCAN single point with independent-particle optics (8 atoms, 128 k-points, 1 k-point for the optics, 12 empty bands): 15 s on 4 vCPUs (Intel Xeon).", "Together these used 14 vCPU-minutes."]}}